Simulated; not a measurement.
{"formula": "HfFe6P4", "space_group": "P-6m2", "property": "magnetic ground state among collinear orders", "method": {"name": "r²SCAN", "program": "dft", "known_error": "On metals of V to Ni other than oxides and halides in our tests, it told rightly whether a magnet has a net moment or is an antiferromagnet in 82 of 96, made strong magnets' net moments 14% too large on average, and gave moments to 13 of 22 that have no magnetic order. Its competing phases and elements may have used any of our builds. Put on one zero, their energies agreed within 0.13 meV per atom in nine of ten, but about one magnetic run in fifty ended in another state."}, "notes": ["The moments are spins alone, and a site's is that within a sphere whose radius is about 0.4 of its atom's shortest bond.", "A label such as Fe1 counts that element's sites, in the structure's order.", "The values with spin–orbit coupling rest on a further run, with no atom moved and the spins started along c. All the others leave it out.", "r²SCAN puts the magnetic metals Cr, Fe and Co too low in energy beside many of their compounds, so one that has been made can seem unstable, most of all where that element is among its competing phases.", "Plain r²SCAN's moments in the antiferromagnetic metals that we tested were about right where the measured ones are large, but 1 to 2 μB too high where those are about 2 μB or less. Plain r²SCAN also gives moments, small or large, to many metals that have no magnetic order."], "caution": "Some of these results are doubtful; see the notes after them.", "values": {"magnetic_order": "antiferromagnetic", "kind_of_order_is_decided_in_this_method": true, "net_moment_μB_per_formula_unit": 0.0, "site_moments_μB": {"Hf": [0.09, -0.09], "Fe1": [2.08, -2.08], "Fe2": [1.08, -1.08], "P1": [0.03, -0.03]}, "with_spin_orbit": {"sizes_of_spin_moments_μB": {"Fe": {"from": 1.07, "to": 2.08}}}, "without_it_on_the_same_k_points": {"sizes_of_spin_moments_μB": {"Fe": {"from": 1.08, "to": 2.08}}}, "list_of_orders": [{"order": "the ground state's order (spins opposed in none of the Fe2–Fe2 pairs at 2.58 Å, half of the Fe1–Fe2 pairs at 2.68 Å and none of the Fe2–Fe2 pairs at 3.92 Å)", "energy_meV_per_magnetic_atom": -6.8}, {"order": "spins opposed in none of the Fe2–Fe2 pairs at 2.58 Å, half of the Fe1–Fe2 pairs at 2.68 Å and 2/3 of the Fe2–Fe2 pairs at 3.92 Å", "energy_meV_per_magnetic_atom": -0.5}, {"order": "spins opposed in none of the Fe2–Fe2 pairs at 2.58 Å, all of the Fe1–Fe2 pairs at 2.68 Å and none of the Fe2–Fe2 pairs at 3.92 Å", "energy_meV_per_magnetic_atom": 0}]}, "structure": {"cell": {"a": 6.523, "c": 3.523}, "sites": [["Hf", "1a", 0, 0, 0], ["Fe", "3j", 0.5403, 0.4597, 0], ["Fe", "3k", 0.2016, 0.7984, 0.5], ["P", "1c", "1/3", "2/3", 0], ["P", "3k", 0.8177, 0.1823, 0.5]], "relaxed_in": "r²SCAN", "starting_structure": "a calculated one, made by putting other elements into a structure from the Materials Project or the Crystallography Open Database and relaxing it with the learned potential PET-OMat"}, "ground_state": {"method": "r²SCAN", "program": "dft", "energy_above_hull_meV_per_atom": 40}, "notes_on_the_results": {"notes": ["By their coarse meshes of k-points, the list's energies can be several meV off.", "Spins are parallel out to 2.58 Å, and opposed in half of the Fe1–Fe2 pairs at 2.70 Å and in all of the Fe1–Fe1 pairs at 3.52 Å. The spins form (001) layers 1.8 Å apart, two up and two down.", "This is the lowest state found from 22 collinear starts. The list's distances and energies, per Fe, are from rougher runs with fewer k-points, on the structure relaxed from parallel spins. With the two compared states relaxed and with the full k-points, this state lies 85 meV per Fe below parallel spins. The list leaves out further states, from +0.8 up.", "In its magnetic order, a distortion shifts atoms by up to 0.03 Å, which is averaged out in the structure that is given."]}}